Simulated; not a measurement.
{"material": "amorphous Si₁₉Ge₁₄S₃₆Se₃₁", "family": "infrared chalcogenide glasses", "design": {"base": "S", "second": "Se", "second_percent": 31, "third": "Ge", "third_percent": 14, "fourth": "Si", "fourth_percent": 19}, "nominal_atomic_percent": {"Ge": 14.0, "S": 36.0, "Se": 31.0, "Si": 19.0}, "method": "One cell of this glass, which learned potentials quenched from the melt and DFT then relaxed. One cell's values scatter about the glass's. The melts were cooled under a load, which was chosen to bring six trial glasses near their measured densities. So fast a quench leaves more disorder than a real glass has, and the composition may really crystallise or unmix. VASP then calculated the cells in r²SCAN+rVV10 at one k-point, without spin. A cell counts as relaxed if no force is over 0.15 eV/Å. A learned potential proposes how the ions follow a strain or a field, and directions in which it slides are pinned. That can leave one cell's modulus a fifth too high. The moduli are Voigt's averages, an upper bound. Neighbours are counted within 0.4 Å of the sum of their covalent radii but not across four-membered rings, and their means are over the atoms. The mean bond length averages each kind of bond's median. The formation energy is from the elements' crystals and molecules, whose runs had their own cutoff and k-meshes, with no correction. The electrons' responses are plain r²SCAN's. The spectrum is of independent electrons on a finer mesh, with the empty bands raised by HSE06's shift. Tauc's line is fitted where α is 100,000 to 400,000 per cm. The index is at 1550 nm, from that spectrum alone. The index leaves out the defects' absorption, below the Tauc gap or under 0.25 eV in r²SCAN. A nearly gapless cell's index can be a fifth from the others'.", "check_against_measurements": {"summary": "Against measurements on chalcogenide films and glasses, this method's mean error, and its root-mean-square error in a change, were: density 3% low and 4% (32 cases, and 1 with no value); Young's modulus 14% low and 20% (32 cases); index 7% high and 11% (18 cases); dielectric constant κ 4% high and 24% (8 cases, and 2 with no value); Tauc gap 22% low and 29% (27 cases). Over amorphous materials of all sorts, they were 1% high and 2% for 50 bond lengths, and 1% high and 13% for 53 coordination numbers. Between like materials the Tauc gap did no better than predicting no change. There were too few cases to judge dielectric constant κ. No formation energy or thermal conductivity was compared.", "properties": {"density": {"bar": "met", "least_change_taken_as_resolved": "10%"}, "Young's modulus": {"bar": "missed, with an error in a change of 20%, against a bar of 13% and 44% for predicting no change", "least_change_taken_as_resolved": "22%"}, "refractive index": {"bar": "missed, with an error in a change of 11%, against a bar of 3.5% and 22% for predicting no change", "least_change_taken_as_resolved": "13%"}, "mean bond length": {"bar": "missed, with an error in a change of 2.7% among films, against a bar of 2% and 22% for predicting no change", "least_change_taken_as_resolved": "4%"}, "mean coordination number": {"bar": "missed, with an error in a change of 13% (15% among films), against a bar of 10% and 69% for predicting no change", "least_change_taken_as_resolved": "17%"}}, "failed": {"Tauc gap, between like materials": "an error in a change of 29%, against a bar of 9% and 24% for predicting no change"}}, "atoms_in_the_cell": {"Ge": 14, "S": 36, "Se": 31, "Si": 19}, "density_g_per_cm3": 2.777, "youngs_modulus_gpa": 9.96, "mean_coordination": 2.64, "mean_bond_length_angstrom": 2.246, "formation_energy_ev_per_atom": -0.405, "static_dielectric_constant": 5.565, "refractive_index": 2.029, "tauc_gap_ev": 2.247, "bulk_modulus_gpa": 8.611, "shear_modulus_gpa": 3.81, "electronic_dielectric_constant": 4.123, "hse06_gap_between_levels_at_gamma_ev": 2.23, "failures": [], "structure_from_the_learned_potential": {"cubic_cell_side_angstrom": 14.535, "positions_angstrom": {"Ge": [[2.601, 0.354, 11.437], [11.142, 12.936, 3.507], [2.438, 3.711, 13.818], [0.925, 10.514, 7.931], [7.298, 0.231, 9.651], [2.072, 13.748, 7.726], [5.999, 10.281, 5.69], [5.877, 13.143, 12.441], [2.404, 9.357, 0.251], [12.564, 8.313, 9.312], [9.021, 3.108, 10.118], [14.261, 1.086, 8.918], [0.886, 7.565, 11.077], [4.657, 8.524, 12.388]], "S": [[3.726, 6.522, 12.504], [8.509, 6.727, 13.937], [1.37, 9.116, 6.235], [10.651, 3.866, 8.81], [1.365, 1.395, 13.108], [3.047, 10.613, 8.657], [3.703, 1.635, 10.041], [7.34, 13.495, 5.572], [2.961, 9.936, 12.692], [12.383, 7.843, 7.136], [3.636, 13.087, 12.166], [10.28, 1.616, 11.205], [7.443, 2.276, 8.796], [3.315, 2.179, 4.573], [1.115, 12.703, 3.468], [0.734, 4.033, 2.817], [8.309, 5.218, 3.186], [12.912, 4.95, 5.285], [13.611, 2.729, 10.294], [11.142, 5.93, 1.715], [4.841, 4.687, 9.729], [6.044, 8.835, 14.095], [3.249, 14.328, 1.258], [1.859, 4.165, 11.581], [7.352, 10.555, 7.472], [2.178, 6.866, 9.268], [8.018, 4.591, 11.429], [4.84, 8.434, 6.22], [10.396, 11.594, 5.147], [4.267, 4.663, 2.75], [14.394, 0.917, 1.505], [2.597, 7.233, 0.985], [8.7, 3.491, 0.142], [6.668, 2.049, 3.048], [9.141, 10.201, 13.977], [14.182, 5.793, 14.451]], "Se": [[14.154, 7.536, 3.254], [12.509, 12.186, 1.743], [6.284, 3.995, 5.788], [5.434, 8.288, 10.187], [13.338, 5.781, 7.29], [4.735, 3.093, 13.178], [13.26, 6.381, 10.344], [7.038, 0.577, 11.972], [1.133, 1.502, 7.161], [9.054, 13.34, 8.906], [10.571, 2.415, 2.772], [9.026, 13.42, 2.57], [0.838, 12.477, 14.34], [4.114, 11.699, 5.503], [9.209, 8.151, 10.811], [12.092, 0.356, 8.337], [2.015, 5.548, 5.561], [5.543, 13.646, 8.551], [7.286, 10.276, 3.726], [14.343, 9.845, 9.926], [0.036, 12.47, 7.029], [10.795, 9.722, 10.087], [12.672, 14.499, 4.426], [11.849, 8.299, 13.575], [0.054, 9.437, 0.333], [9.795, 2.555, 5.01], [3.536, 10.647, 1.892], [6.419, 12.457, 0.103], [0.856, 13.816, 10.185], [11.469, 4.616, 12.783], [6.713, 11.226, 11.333]], "Si": [[7.843, 3.42, 4.253], [3.811, 3.473, 11.165], [12.07, 6.151, 14.331], [7.094, 10.598, 13.497], [5.122, 3.148, 4.001], [2.562, 4.087, 3.908], [2.226, 12.464, 1.659], [13.922, 13.707, 2.696], [3.316, 9.869, 6.657], [0.157, 5.539, 4.234], [9.705, 4.337, 1.847], [0.464, 7.352, 1.158], [3.947, 6.53, 10.362], [9.243, 4.868, 13.153], [11.658, 2.17, 9.65], [9.634, 8.313, 13.062], [1.387, 0.097, 0.266], [7.356, 12.667, 7.54], [8.478, 12.139, 4.362]]}}, "structure_relaxed_by_dft": {"cubic_cell_side_angstrom": 14.552, "positions_angstrom": {"Ge": [[2.659, 0.366, 11.404], [11.244, 12.984, 3.56], [2.499, 3.731, 13.816], [0.844, 10.607, 7.871], [7.279, 0.219, 9.697], [2.049, 13.843, 7.638], [6.038, 10.294, 5.736], [5.873, 13.082, 12.455], [2.4, 9.389, 0.292], [12.479, 8.305, 9.263], [9.012, 3.106, 10.171], [14.295, 1.172, 8.913], [0.816, 7.688, 11.023], [4.579, 8.561, 12.372]], "S": [[3.549, 6.598, 12.446], [8.556, 6.648, 14.079], [1.353, 9.242, 6.16], [10.629, 3.91, 8.865], [1.436, 1.367, 13.102], [2.954, 10.714, 8.645], [3.809, 1.665, 10.047], [7.422, 13.499, 5.601], [2.962, 10.047, 12.774], [12.297, 7.833, 7.091], [3.651, 13.05, 12.039], [10.285, 1.589, 11.2], [7.41, 2.284, 8.861], [3.276, 2.193, 4.536], [1.211, 12.807, 3.545], [0.747, 4.088, 2.747], [8.361, 5.131, 3.198], [12.906, 4.909, 5.262], [13.618, 2.776, 10.327], [11.27, 5.761, 1.741], [4.824, 4.774, 9.701], [6.035, 8.731, 14.048], [3.344, 14.305, 1.207], [1.88, 4.131, 11.568], [7.392, 10.564, 7.523], [2.089, 6.887, 9.212], [7.997, 4.552, 11.525], [4.803, 8.492, 6.274], [10.503, 11.639, 5.211], [4.286, 4.703, 2.782], [14.521, 0.946, 1.504], [2.592, 7.25, 0.994], [8.806, 3.379, 0.149], [6.63, 2.015, 3.018], [9.104, 10.126, 14.085], [14.234, 5.815, 14.407]], "Se": [[14.151, 7.543, 3.232], [12.629, 12.261, 1.799], [6.294, 3.916, 5.79], [5.324, 8.367, 10.158], [13.328, 5.787, 7.257], [4.807, 3.224, 13.166], [13.249, 6.419, 10.326], [7.032, 0.515, 12.03], [1.161, 1.636, 7.175], [9.057, 13.368, 8.962], [10.544, 2.286, 2.788], [9.108, 13.375, 2.591], [0.866, 12.475, 14.426], [4.202, 11.768, 5.527], [9.172, 8.078, 10.918], [12.136, 0.448, 8.304], [1.959, 5.545, 5.551], [5.549, 13.659, 8.541], [7.378, 10.27, 3.795], [14.214, 9.929, 9.83], [14.51, 12.583, 7.008], [10.701, 9.668, 10.114], [12.757, 0.047, 4.46], [11.847, 8.26, 13.646], [0.045, 9.454, 0.333], [9.769, 2.424, 5.022], [3.499, 10.611, 2.007], [6.367, 12.383, 0.11], [0.906, 13.879, 10.108], [11.48, 4.625, 12.752], [6.761, 11.175, 11.356]], "Si": [[7.839, 3.325, 4.239], [3.848, 3.52, 11.142], [12.105, 6.097, 14.353], [7.075, 10.522, 13.528], [5.105, 3.134, 3.987], [2.548, 4.115, 3.878], [2.279, 12.49, 1.718], [14.037, 13.799, 2.745], [3.293, 9.959, 6.66], [0.114, 5.531, 4.21], [9.754, 4.236, 1.874], [0.453, 7.359, 1.141], [3.85, 6.586, 10.312], [9.265, 4.827, 13.215], [11.668, 2.215, 9.671], [9.626, 8.253, 13.163], [1.467, 0.076, 0.252], [7.387, 12.675, 7.572], [8.578, 12.138, 4.421]]}}, "run_times": ["melt and quench on a learned NEP in LAMMPS, and an anneal on PET-MAD-S 1.6, 6 runs (100 atoms): 1,028 to 1,270 s each on 4 vCPUs (AMD EPYC).", "r²SCAN+rVV10 relaxation in VASP, 6 runs (100 atoms): 524 to 1,717 s each on 16 vCPUs (AMD EPYC, Intel Xeon).", "r²SCAN response to a field in VASP, 4 runs (100 atoms): 1,955 to 2,726 s each on 16 vCPUs (AMD EPYC).", "r²SCAN+rVV10 force constants in VASP, 4 runs (100 atoms): 564 to 1,405 s each on 16 vCPUs (AMD EPYC, Intel Xeon).", "r²SCAN+rVV10 elastic constants in VASP, 6 runs (100 atoms): 1,078 to 1,606 s each on 16 vCPUs (AMD EPYC, Intel Xeon).", "HSE06 levels in VASP, 4 runs (100 atoms): 133 to 197 s each on 16 vCPUs (AMD EPYC).", "r²SCAN optical spectrum in VASP, 4 runs (100 atoms): 634 to 961 s each on 16 vCPUs (AMD EPYC)."]}